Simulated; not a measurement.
{"formula": "Dy2O3", "space_group": "Ia-3", "property": "point defect", "of": {"defect": "F on O's site"}, "method": {"name": "r²SCAN supercell at one k-point, searched from several starting structures in PBEsol, corrected for its size, and set against HSE06's band edges, with the energies of the states that are stable or nearly so from a larger supercell of 160 atoms", "program": "VASP 6.6.1, with our DFT code for the band edges and the permittivity, and pydefect 0.10.1 for the correction", "known_error": "Twenty donors' levels were 0.15 eV from measured ones on average, but the seven deeper than 0.1 eV were 0.4 off and the worst 1.4; formation energies were 0.5 eV off for Schottky and Frenkel pairs, nearly all in halides, and a like calculation of neutral oxygen vacancies was 0.8 eV off; those tests had no larger supercell."}, "notes": ["Aligned by the mean electrostatic potential, HSE06's valence-band top lies 0.71 eV below r²SCAN's, and its conduction-band bottom 0.25 eV above r²SCAN's, whose gap is 4.52 eV with the supercell's settings. The 4f electrons of Dy are held in the core, so any band edge, level or trapping that they would bring is left out. Unless it is said below, a deep level stays put while those edges move, so its depth changes by that edge's shift.", "The remaining notes are on the crystal's structure and ground state.", "Dy is calculated as trivalent, with its 4f electrons held in the core, so their moment and levels are left out. Its PAW file is pslibrary's, regenerated with an added f projector that was set by agreement with VASP.", "The gap in r²SCAN is usually too narrow, but the 4f levels that are left out, above all Pr's and Tb's, can really lie inside a wide gap, and make the real one narrower still."], "caution": "Some of these results are doubtful; see the notes after them.", "values": {"host_band_gap_eV": 5.48, "stable_charges": [1, 0], "further_charges_may_be_stable": true, "transition_levels": [{"charges": "+1/0", "above_valence_band_eV": null, "below_conduction_band_eV": null}], "formation_energy_with_fermi_level_at_valence_band_top_eV": {"+1": -4.2, "0": null, "-1": 6.35}, "formation_energy_with_fermi_level_in_mid_gap_eV": -1.45, "growth_for_these_energies": {"favours_the_defect": "most", "chemical_potentials_from_elements_at_0_K_eV": {"F": -6.26, "O": -6.52}, "in_equilibrium_with": ["elemental Dy", "solid DyOF from the Materials Project"]}, "unpaired_electrons": {"+1": 0, "0": 1}}, "structure": {"cell": {"a": 10.598}, "sites": [["Dy", "8a", 0, 0, 0], ["Dy", "24d", 0.2825, 0, 0.25], ["O", "48e", 0.0986, 0.141, 0.6295]], "relaxed_in": "r²SCAN", "starting_structure": "a calculated one from the Materials Project"}, "ground_state": {"method": "r²SCAN", "program": "our DFT code", "energy_above_hull_meV_per_atom": 0, "magnetic_order_without_4f_moments": "none"}, "notes_on_the_results": {"notes": ["Charges from +1 to −1 were calculated, in a supercell of 80 atoms whose images lie 10.6 Å apart. There, at one mean-value k-point, away from Γ, VASP relaxed 14 defect structures with PBEsol, and then, with r²SCAN, the best at each charge that the defect held. A relaxation stops, often at its first step in the second functional, once it is predicted to gain under 4 meV more in the first or 8 meV in the second, and that gain is counted. One that runs out of steps may have up to 50 meV left. The size correction (after Kumagai and Oba) uses a static permittivity of 12.8.", "With r²SCAN, VASP also relaxed the states that are stable or nearly so in a larger supercell, of 160 atoms whose images lie 15.0 Å apart, and corrected them likewise. That changed their energies by 0.00 eV at +1, +0.01 eV at 0, −0.01 eV at 0 with the electron trapped and +0.01 eV at −1. The results include those changes, while the structures, the relaxation that follows a capture and any other state's energy are the first cell's. Counting from the valence-band top, the first cell alone gave (+1/0) at 4.84 eV. Not all of that is settled.", "It isn't known whether the defect can turn negative.", "At a charge of +1, it has 4 Dy at 2.35 to 2.48 Å and 1 O at 2.86 Å, where O had 4 Dy at 2.25 to 2.33 Å and 1 O at 2.92 Å. At a charge of 0 the defect has the localised electron. It is shared by two Dy, which close from 3.89 to 3.67 Å and hold 27% and 15% of its orbital.", "The following capture's numbers are only for information, and aren't settled, since the energy of one of its two charges isn't. At a charge of 0 the defect can capture a hole from the valence-band top, which frees 4.83 eV. The atoms then move, by 3.6 amu^½ Å in mass-weighted distance, and give 1.20 eV to phonons, so the emission peaks at 3.63 eV. Of that relaxation, 0.31 eV is the correction for the cell's size, mostly for the ions' polarisation beyond it. The motion and its forces are only those within the cell. By the forces that set off that motion, the phonons' mean energy is 47 meV, and so the Huang–Rhys factor is 26. That makes the band 0.56 eV wide at half its height in the cold, and 0.66 eV at 300 K. The two states' parabolas cross 2.7 eV up, which is the classical barrier to capture without light. Any error in HSE06's gap passes into these energies.", "At a charge of 0 the electron is loosely trapped. In our tests such ones came out up to 1.1 eV deeper than in HSE06, so that charge's energy and levels aren't settled.", "These numbers aren't settled, and are only for information. With the Fermi level at the valence-band top, the formation energy came out at 0.63 eV at a charge of 0. A localised carrier's energy is from an orbital of the distorted cell without it, and moves with its band edge from r²SCAN to HSE06. Counted from the valence-band top, the runs put the level (+1/0) at 4.83 eV.", "F₂ and O₂ are taken as no richer than at 1000 K and 1 bar, and all else is at 0 K. With the Fermi level less than 4.20 eV above the valence-band top its energy is below zero, so it would form until it had pushed the Fermi level back.", "Only the nearest neighbours are listed, so longer bonds may be left out. HSE06 often makes so wide a gap too narrow, by a few tenths of an eV or, in the widest, by over 2 eV, so levels may lie further from one edge or both than is given, and one just inside the true gap may be missed. The edges' error also passes into the formation energies of charged states, and of those with a shallow or localised carrier.", "The remaining notes are on the crystal's structure and ground state.", "Only estimates put some other structures of this formula higher, so one may still be lower. They rest partly on a stored DFT result in VASP's r²SCAN+rVV10, shifted by a fit to the scale of our DFT code's r²SCAN, and partly on a structure that a learned potential relaxed, and DFT didn't."]}, "run_times": {"this_property": ["Our DFT code, r²SCAN single point (40 atoms, 3×3×3 k-mesh): 10 s on 4 vCPUs (AMD EPYC).", "Our DFT code, HSE06 single point with band energies (40 atoms, 2×2×2 k-mesh, bands at 2 k-points): 2.6 min on 16 vCPUs (AMD EPYC).", "Our DFT code, r²SCAN single point with band energies (40 atoms, 32 k-points, bands at 4 k-points): 18 s on 4 vCPUs (AMD EPYC).", "Our DFT code, r²SCAN DFPT Γ-point phonons, permittivity and Born charges with their ground state (40 atoms, 3×3×3 k-mesh): 9.3 min on 16 vCPUs (AMD EPYC).", "pydefect, finite-size charge corrections, 19 runs: 2 to 4 s each on 4 vCPUs (Intel Xeon), summing to 46 s.", "Its runs, timed or not, include those on the perfect crystal, and any on an element, but not those behind its hull of competing phases."]}}